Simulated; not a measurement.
{"formula": "Nb2V2GeSi", "space_group": "P4mm", "property": "plasma frequency and Fermi velocity", "method": {"name": "r²SCAN", "program": "The DFT code and BoltzTraP2 26.3.1", "known_error": "In our tests on 28 metals, its plasma frequencies missed the measured ones by 13% in the median and were mostly too high, most of all in the magnets Fe and FeSn, at 1.7 and 2.6 times the measured."}, "notes": ["BoltzTraP2 interpolated the bands from 905 irreducible k-points. The sums over the Fermi surface are at 300 K, without spin–orbit coupling. The plasma frequency is Drude's, unscreened. All electrons are taken to have one mean free path λ, which isn't calculated. Correlations that make electrons heavier are left out.", "These are the figures of the magnetic order that is given, and can change much with that order."], "caution": "The crystal's structure or ground state is in some doubt; see the notes after the results.", "values": {"plasma_frequency_eV": 3.35, "rms_fermi_velocity_1e5_m_per_s": 4.04, "resistivity_times_mean_free_path_1e-16_ohm_m2": 18.5, "lowest_plasma_frequency_eV": 3.16, "highest_plasma_frequency_eV": 3.71, "resistivity_times_mean_free_path_along_best_axis_1e-16_ohm_m2": 15.2, "resistivity_times_mean_free_path_along_worst_axis_1e-16_ohm_m2": 20.6}, "structure": {"cell": {"a": 3.566, "c": 7.074}, "sites": [["Nb", "1a", 0, 0, 0], ["Nb", "1b", 0.5, 0.5, 0.2766], ["V", "2c", 0.5, 0, 0.6476], ["Ge", "1a", 0, 0, 0.385], ["Si", "1b", 0.5, 0.5, 0.8996]], "relaxed_in": "r²SCAN", "starting_structure": "a calculated one from the Open Quantum Materials Database"}, "ground_state": {"method": "r²SCAN", "program": "dft", "energy_above_hull_meV_per_atom": 26, "magnetic_order": "antiferromagnetic", "kind_of_order_is_decided_in_this_method": false}, "notes_on_the_results": {"notes": ["The plasma frequency is 3.16 eV in the ab plane and 3.71 along c, with a root mean square of 3.35. On their own k-mesh, these sums have 0.40 states per eV and atom at the Fermi level.", "The resistivity times λ is 20.6 × 10⁻¹⁶ Ω m² in the ab plane and 15.2 along c, with a harmonic mean of 18.5.", "The remaining notes are on the crystal's structure and ground state.", "The magnetic order is undecided, since the lowest states are too close to rank with confidence. Only some starts reach its moments, and DFT often gives such a metal moments that the real one lacks, so this one's may not be real."]}, "run_times": {"this_property": ["r²SCAN single point with band energies, 5 runs (6 atoms, 968 k-points, spin-polarised): from 19 s (bands at 384 k-points) to 31 s (bands at 905 k-points) on 16 vCPUs (AMD EPYC), summing to 1.9 min.", "BoltzTraP2, band interpolation and Boltzmann transport, 3 runs (6 atoms, 8 bands): from 5 s (150 irreducible k-points) to 8 s (905 irreducible k-points) on 4 vCPUs (AMD EPYC), summing to 19 s.", "Together these used 32 vCPU-minutes."]}}